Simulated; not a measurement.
{"formula": "Cs4RbK3I8", "space_group": "R-3m", "property": "Bader charges", "method": {"name": "r²SCAN+rVV10, with Bader's analysis of the density", "program": "our DFT code", "known_error": "In our tests on over 100 crystals, our DFT code's and VASP's mean charges of an element differed by 0.01 e in the median, and by about 0.3 e at most, in perchlorates, where our DFT code's match a calculation with all the electrons."}, "notes": ["A Bader charge is not an oxidation state: in a salt it's usually smaller, and in an alloy it also counts how the atoms share the space.", "Our own script averages the atoms' charges, and gives any maximum of the density on a bond between two like atoms of a non-metal or metalloid to those atoms.", "The values leave out spin–orbit coupling.", "The remaining notes are on the crystal's structure and ground state.", "The gap of a halide in r²SCAN+rVV10 is typically 25 to 35% too narrow, by our tests.", "With spin–orbit coupling a gap in r²SCAN+rVV10 is usually too narrow, so it needn't be nearer the real one than the gap without."], "structure": {"cell": {"a": 10.375, "c": 25.814}, "sites": [["Cs", "3a", 0, 0, 0], ["Cs", "9e", 0.5, 0, 0], ["Rb", "3b", 0, 0, 0.5], ["K", "9d", 0.5, 0, 0.5], ["I", "6c", 0, 0, 0.2414], ["I", "18h", 0.1639, 0.8361, 0.0909]], "relaxed_in": "r²SCAN+rVV10", "starting_structure": "a calculated one from the Alexandria database"}, "values": {"mean_charges_e": {"Cs": 0.81, "Rb": 0.82, "K": 0.84, "I": -0.82}, "mean_basin_volumes_Å3": {"Cs": 41.8, "Rb": 30.2, "K": 23.9, "I": 63.9}}, "ground_state": {"method": "r²SCAN+rVV10", "program": "our DFT code", "energy_above_hull_meV_per_atom": 27, "magnetic_order": "none"}, "notes_on_the_results": {"notes": ["The basins leave out 3% of the cell, where the density is under 0.001 electrons per bohr³."]}, "run_times": {"this_property": ["Our DFT code, r²SCAN+rVV10 single point with Bader charges (16 atoms, 4×4×4 k-mesh): 20 s on 16 vCPUs (Intel Xeon)."]}}